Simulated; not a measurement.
{"formula": "Li4CePu3S8", "space_group": "R-3m", "property": "magnetic ground state among collinear orders", "method": {"name": "r²SCAN", "program": "dft", "known_error": "On compounds of Ce, Yb and the actinides in our tests, it told rightly whether a magnet has a net moment or is an antiferromagnet in 29 of 41, and gave moments to 30 of 43 that have no magnetic order."}, "notes": ["The moments are spins alone, and a site's is that within a sphere whose radius is about 0.4 of its atom's shortest bond.", "A label such as S1 counts that element's sites, in the structure's order.", "The values with spin–orbit coupling rest on a further run, with no atom moved and the spins started along c. All the others leave it out. A small change in Ce's spin doesn't show that the coupling matters little.", "r²SCAN leaves the 4f electron of trivalent Ce at the Fermi level, which can make an insulator a metal. A partly filled 4f shell has several states in r²SCAN, and a calculation can end in one that is up to 0.1 eV per atom above the lowest.", "A partly filled 5f shell has several states in r²SCAN, and a calculation can end in one that is up to 0.1 eV per atom above the lowest, with another gap and another ranking of the magnetic orders.", "The moments on plutonium are the spins alone, without the orbital moment, which opposes the spin and is usually as large or larger. The real moments on plutonium, and their order, may be quite different, or they may vanish. With five 5f electrons plutonium's real moment is about 1 μB at most, and with six it is zero, so a larger spin here doesn't mean a larger real moment.", "The fillings of the 5f orbitals in these states weren't compared, so some of the difference between them may not be a coupling of the spins.", "r²SCAN puts the filled 5f levels of plutonium too high and the empty ones too low, so the real gap may be much wider than r²SCAN's.", "The moment on Ce is the spin alone, without the orbital moment, which opposes the spin and is usually larger."], "caution": "Some of these results are doubtful; see the notes after them.", "structure": {"cell": {"a": 8.08, "c": 18.485}, "sites": [["Li", "3a", 0, 0, 0], ["Li", "9e", 0.5, 0, 0], ["Ce", "3b", 0, 0, 0.5], ["Pu", "9d", 0.5, 0, 0.5], ["S", "6c", 0, 0, 0.2498], ["S", "18h", 0.1652, 0.8348, 0.082]], "relaxed_in": "r²SCAN", "starting_structure": "a calculated one from the Alexandria database"}, "values": {"magnetic_order": "antiferromagnetic", "kind_of_order_is_decided_in_this_method": true, "net_moment_μB_per_formula_unit": 0.0, "site_moments_μB": {"Ce": [0.98, -0.98], "Pu": [4.73, -4.73], "S1": [0.06, -0.06], "S2": [0.05, -0.05]}, "with_spin_orbit": {"sizes_of_spin_moments_μB": {"Ce": 0.98, "Pu": 4.55}}, "without_it_on_the_same_k_points": {"sizes_of_spin_moments_μB": {"Ce": 0.98, "Pu": 4.73}}, "list_of_orders": [{"order": "parallel spins with another filling of the orbitals", "energy_meV_per_magnetic_atom": -54}, {"order": "the ground state's order (spins opposed in none of the Pu–Pu pairs at 4.04 Å, all at 6.59 Å and none at 7.00 Å)", "energy_meV_per_magnetic_atom": -53}, {"order": "spins opposed in 2/3 of the Pu–Pu pairs at 4.04 Å, 1/3 at 6.59 Å and 2/3 at 7.00 Å", "energy_meV_per_magnetic_atom": -37}, {"order": "spins opposed in 2/3 of the Pu–Pu pairs at 4.04 Å, 2/3 at 6.59 Å and 1/3 at 7.00 Å", "energy_meV_per_magnetic_atom": -35}, {"order": "parallel spins", "energy_meV_per_magnetic_atom": 0}]}, "ground_state": {"method": "r²SCAN", "program": "dft", "energy_above_hull_meV_per_atom": 16}, "notes_on_the_results": {"notes": ["By their coarse meshes of k-points, the list's energies can be several meV off.", "Pu spins are parallel out to 4.04 Å, and opposed in all of the Pu–Pu pairs at 6.59 Å and in none at 7.00 Å. Ce spins are opposed in all of the Ce–Ce pairs at 7.73 Å and in none at 8.08 Å. The spins form alternating (001) layers, 6.2 Å apart.", "This is the lowest state found from nine collinear starts. The list's distances and energies, per Ce or Pu atom, are from rougher runs with fewer k-points, on the structure relaxed from parallel spins. With the full k-points, and relaxed only where that promised a gain, this state lies 68 meV per Ce or Pu atom below the state that is the list's zero. Relaxing this order promised next to no gain, so its structure is the one to which the parallel start relaxed. The list leaves out further states, from −35 up. In the list, the state at 0 is a metal."]}}